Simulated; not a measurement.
{"formula": "C4H14CdCl2N2O5S", "space_group": "P2_1", "property": "electric field gradients and quadrupole couplings", "method": {"name": "r²SCAN+rVV10", "program": "dft", "known_error": "In our tests on 74 crystals, 83 quadrupole couplings of various elements lay typically 10% from the measured ones, and within 25% four times in five, though small ones can be far off."}, "notes": ["The gradients are for atoms at rest. Vzz is the tensor's principal value of largest size. A coupling is the size of eQVzz/h, for the isotope's tabulated quadrupole moment Q (Stone, IAEA, INDC(NDS)-0833, 2021). A site's number counts its element's sites in the structure's order.", "Our tests had no ²H, and no ¹⁴N in a molecule. Where water or a CH₃, NH₃ or NH₄ group turns, a measured coupling is an average, and can be far smaller.", "The remaining notes are on the crystal's structure and ground state.", "The gap in r²SCAN+rVV10 is typically 20 to 30% too narrow, by our tests."], "caution": "Some of these results are doubtful; see the notes after them.", "structure": {"cell": {"a": 9.156, "b": 7.364, "c": 9.291, "beta": 115.18}, "sites": [["N", "2a", 0.0345, 0, 0.1652], ["N", "2a", 0.2645, 0.1473, 0.461], ["H", "2a", 0.0776, 0.5065, 0.931], ["H", "2a", 0.062, 0.6108, 0.6862], ["H", "2a", 0.0636, 0.371, 0.6947], ["H", "2a", 0.0865, 0.8771, 0.1562], ["H", "2a", 0.0669, 0.2808, 0.1597], ["H", "2a", 0.1475, 0.9821, 0.5645], ["H", "2a", 0.1362, 0.5478, 0.3531], ["H", "2a", 0.219, 0.551, 0.5381], ["H", "2a", 0.1616, 0.1502, 0.0622], ["H", "2a", 0.2076, 0.2676, 0.4688], ["H", "2a", 0.2385, 0.8658, 0.4561], ["H", "2a", 0.3764, 0.1402, 0.5589], ["H", "2a", 0.3678, 0.0401, 0.3168], ["H", "2a", 0.3621, 0.2801, 0.3214], ["Cd", "2a", 0.5014, 0.905, 0.0077], ["C", "2a", 0.0082, 0.9915, 0.3128], ["C", "2a", 0.137, 0.1582, 0.1668], ["C", "2a", 0.1673, 0.9844, 0.4573], ["C", "2a", 0.2942, 0.1568, 0.3156], ["O", "2a", 0.1348, 0.4903, 0.4479], ["O", "2a", 0.1387, 0.6482, 0.1802], ["O", "2a", 0.2952, 0.4915, 0.0678], ["O", "2a", 0.3294, 0.8173, 0.1191], ["O", "2a", 0.4237, 0.6024, 0.3408], ["S", "2a", 0.3015, 0.6405, 0.1795], ["Cl", "2a", 0.2974, 0.1499, 0.8364], ["Cl", "2a", 0.3822, 0.6636, 0.7777]], "relaxed_in": "r²SCAN+rVV10", "starting_structure": "a measured one from the Crystallography Open Database"}, "values": {"sites": {"N1": {"Vzz_1e21_V_per_m2": -2.55, "asymmetry": 0.78, "isotope": "14N", "quadrupole_coupling_size_MHz": 1.26, "highest_NQR_line_MHz": 1.19}, "N2": {"Vzz_1e21_V_per_m2": -2.84, "asymmetry": 0.8, "isotope": "14N", "quadrupole_coupling_size_MHz": 1.41, "highest_NQR_line_MHz": 1.33}, "H1": {"Vzz_1e21_V_per_m2": 2.6, "asymmetry": 0.02, "isotope": "2H", "quadrupole_coupling_size_MHz": 0.18, "highest_NQR_line_MHz": 0.135}, "H2": {"Vzz_1e21_V_per_m2": 2.63, "asymmetry": 0.07, "isotope": "2H", "quadrupole_coupling_size_MHz": 0.182, "highest_NQR_line_MHz": 0.14}, "H3": {"Vzz_1e21_V_per_m2": 2.64, "asymmetry": 0.07, "isotope": "2H", "quadrupole_coupling_size_MHz": 0.183, "highest_NQR_line_MHz": 0.14}, "H4": {"Vzz_1e21_V_per_m2": 2.37, "asymmetry": 0.01, "isotope": "2H", "quadrupole_coupling_size_MHz": 0.164, "highest_NQR_line_MHz": 0.123}, "H5": {"Vzz_1e21_V_per_m2": 2.64, "asymmetry": 0.06, "isotope": "2H", "quadrupole_coupling_size_MHz": 0.183, "highest_NQR_line_MHz": 0.14}, "H6": {"Vzz_1e21_V_per_m2": 2.66, "asymmetry": 0.07, "isotope": "2H", "quadrupole_coupling_size_MHz": 0.184, "highest_NQR_line_MHz": 0.141}, "H7": {"Vzz_1e21_V_per_m2": 3.37, "asymmetry": 0.12, "isotope": "2H", "quadrupole_coupling_size_MHz": 0.233, "highest_NQR_line_MHz": 0.182}, "H8": {"Vzz_1e21_V_per_m2": 3.89, "asymmetry": 0.11, "isotope": "2H", "quadrupole_coupling_size_MHz": 0.269, "highest_NQR_line_MHz": 0.209}, "H9": {"Vzz_1e21_V_per_m2": 2.64, "asymmetry": 0.06, "isotope": "2H", "quadrupole_coupling_size_MHz": 0.183, "highest_NQR_line_MHz": 0.14}, "H10": {"Vzz_1e21_V_per_m2": 2.25, "asymmetry": 0.01, "isotope": "2H", "quadrupole_coupling_size_MHz": 0.156, "highest_NQR_line_MHz": 0.117}, "H11": {"Vzz_1e21_V_per_m2": 2.64, "asymmetry": 0.08, "isotope": "2H", "quadrupole_coupling_size_MHz": 0.183, "highest_NQR_line_MHz": 0.141}, "H12": {"Vzz_1e21_V_per_m2": 2.32, "asymmetry": 0.03, "isotope": "2H", "quadrupole_coupling_size_MHz": 0.16, "highest_NQR_line_MHz": 0.122}, "H13": {"Vzz_1e21_V_per_m2": 2.64, "asymmetry": 0.07, "isotope": "2H", "quadrupole_coupling_size_MHz": 0.183, "highest_NQR_line_MHz": 0.14}, "H14": {"Vzz_1e21_V_per_m2": 2.63, "asymmetry": 0.06, "isotope": "2H", "quadrupole_coupling_size_MHz": 0.182, "highest_NQR_line_MHz": 0.139}, "Cd": {"Vzz_1e21_V_per_m2": -1.9, "asymmetry": 0.5}, "C1": {"Vzz_1e21_V_per_m2": 3.73, "asymmetry": 0.29}, "C2": {"Vzz_1e21_V_per_m2": 3.75, "asymmetry": 0.33}, "C3": {"Vzz_1e21_V_per_m2": 3.6, "asymmetry": 0.42}, "C4": {"Vzz_1e21_V_per_m2": 3.7, "asymmetry": 0.43}, "O1": {"Vzz_1e21_V_per_m2": -13.5, "asymmetry": 0.85, "isotope": "17O", "quadrupole_coupling_size_MHz": 8.33, "highest_NQR_line_MHz": 2.26}, "O2": {"Vzz_1e21_V_per_m2": 13.1, "asymmetry": 0.1, "isotope": "17O", "quadrupole_coupling_size_MHz": 8.14, "highest_NQR_line_MHz": 2.44}, "O3": {"Vzz_1e21_V_per_m2": 13.3, "asymmetry": 0.29, "isotope": "17O", "quadrupole_coupling_size_MHz": 8.23, "highest_NQR_line_MHz": 2.43}, "O4": {"Vzz_1e21_V_per_m2": 13.7, "asymmetry": 0.21, "isotope": "17O", "quadrupole_coupling_size_MHz": 8.47, "highest_NQR_line_MHz": 2.52}, "O5": {"Vzz_1e21_V_per_m2": 13.2, "asymmetry": 0.05, "isotope": "17O", "quadrupole_coupling_size_MHz": 8.16, "highest_NQR_line_MHz": 2.45}, "S": {"Vzz_1e21_V_per_m2": -1.09, "asymmetry": 0.45, "isotope": "33S", "quadrupole_coupling_size_MHz": 1.84, "highest_NQR_line_MHz": 0.95}, "Cl1": {"Vzz_1e21_V_per_m2": -7.23, "asymmetry": 0.21, "Vzz_axis": "towards a neighbouring H", "isotope": "35Cl", "quadrupole_coupling_size_MHz": 14.3, "highest_NQR_line_MHz": 7.19}, "Cl2": {"Vzz_1e21_V_per_m2": -8.12, "asymmetry": 0.21, "Vzz_axis": "at 82° to the line to its nearest atom, an H", "isotope": "35Cl", "quadrupole_coupling_size_MHz": 16.0, "highest_NQR_line_MHz": 8.08}}}, "ground_state": {"method": "r²SCAN+rVV10", "program": "dft", "energy_above_hull_meV_per_atom": 116, "magnetic_order": "none"}, "notes_on_the_results": {"notes": ["By Löwdin's projections, Cl1's p orbital along the axis of Vzz holds 1.96 electrons, and the two across it 1.87 each on average; Cl2's p orbital along the axis of Vzz holds 1.97 electrons, and the two across it 1.87 each on average. These counts move charge from anions to cations, so they compare only between sites with like neighbours, and to about 0.03 electron. In our tests an imbalance of under 0.2 electron followed the gradient poorly.", "Where the asymmetry is near 1, Vzz's sign and axis say little."]}, "run_times": {"this_property": ["r²SCAN+rVV10 single point with electric field gradients (58 atoms, 72 k-points): 30 s on 16 vCPUs (AMD EPYC).", "r²SCAN+rVV10 single point (58 atoms, 72 k-points): 47 s on 16 vCPUs (AMD EPYC).", "Together these used 21 vCPU-minutes."]}}